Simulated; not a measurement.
{"formula": "Sr(NO3)2", "space_group": "Pa-3", "property": "relaxed structure and ground state", "method": {"name": "rev-vdW-DF2", "program": "VASP 6.6.1", "in_general": "The crystal is relaxed with density functional theory in VASP, a plane-wave PAW code, using rev-vdW-DF2, a nonlocal van der Waals functional, with spin. DFT starts from a learned potential's guess (PET-MAD or PET-OMat) where that lies near the starting structure, and from the starting structure too where the guess goes far. A few collinear magnetic orders are tried wherever a moment survives, and the relaxation keeps the starting symmetry unless such an order lowers it. All this is at 0 K, for perfectly ordered crystals, without zero-point energy, spin–orbit coupling or a Hubbard U. VASP gives the energies, forces and stresses, and our own optimiser moves the atoms and the cell, with the stress corrected for the finite cutoff."}, "structure": {"cell": {"a": 7.769}, "sites": [["Sr", "4a", 0, 0, 0], ["N", "8c", 0.3434, 0.3434, 0.3434], ["O", "24d", 0.0242, 0.728, 0.7818]], "relaxed_in": "rev-vdW-DF2", "starting_structure": "a measured one from the Crystallography Open Database", "before_relaxation": {"space_group": "Pa-3", "cell": {"a": 7.781}, "sites": [["Sr", "4a", 0, 0, 0], ["N", "8c", 0.3451, 0.3451, 0.3451], ["O", "24d", 0.0246, 0.7262, 0.785]]}}, "values": {"volume_Å3_per_atom": 13.03, "density_g_per_cm3": 3.0, "formation_energy_eV_per_atom": -1.218, "band_gap_eV": 3.77, "least_direct_gap_eV": 3.77, "magnetic_order": "none"}, "measured": ["Measured at an unlisted temperature: a = 7.781 Å (Nowotny and Heger, Acta Crystallographica C, 1983; COD 9011344). The relaxed volume is 0.5% smaller. In the measured cell, the relaxed fractional coordinates put every atom within 0.03 Å of its measured place."], "notes_on_the_results": {"notes": ["Relaxed Sr(NO₃)₂: space group Pa-3, 36 atoms in the primitive cell, 13.03 Å³ per atom, 3.00 g/cm³", "Neighbours: Sr has 12 O (6 at 2.72 and 6 at 2.82 Å) [distorted SrO₁₂ cuboctahedron]. N has 3 O at 1.26 Å. O has 1 N at 1.26 Å and 2 Sr at 2.72 and 2.82 Å.", "Formation energy: −1.218 eV per atom, from fcc Sr (space group Fm-3m), N₂ molecules and O₂ molecules.", "Magnetism: no moments survive from a start with parallel spins.", "Band gap (rev-vdW-DF2): 3.77 eV, direct, at Γ."]}, "run_times": {"this_calculation": ["The learned potential PET-MAD, first guess at the structure, which DFT may not use (36 atoms): 12 s on 4 vCPUs (Intel Xeon).", "VASP, rev-vdW-DF2 single point, 2 runs (36 atoms): 1.9 min (3×3×3 k-mesh, spin-polarised, light settings) and 1.9 min (54 k-points) on 32 vCPUs (Intel Xeon).", "The learned potential PET-OMat, finite-difference Hessian to precondition DFT's relaxation (36 atoms): 11 s on 4 vCPUs (AMD EPYC).", "VASP, rev-vdW-DF2 relaxation (36 atoms, 3×3×3 k-mesh, 4 steps): 4.3 min on 32 vCPUs (AMD EPYC).", "VASP, rev-vdW-DF2 single point with band energies (36 atoms, 3×3×3 k-mesh, bands at 24 k-points): 2.8 min on 32 vCPUs (Intel Xeon).", "Together these used 5.9 vCPU-hours."]}}